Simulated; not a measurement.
{"formula": "MgWO4", "space_group": "P2/c", "property": "the electronic and static permittivities, Born charges and optical vibrations at Γ", "method": {"name": "the dielectric response, starting from the crystal as relaxed in RPBE", "program": "our DFT code", "run_in": "RPBE", "as_run": ["Our DFT code calculated the response to a field and the vibrations at Γ by perturbation theory in RPBE, for the relaxed crystal."], "by_quantity": ["birefringence: RPBE, of the electrons alone, at long wavelengths; in size", "refractive index: RPBE, of the electrons alone, at long wavelengths"], "in_general": "Perturbation theory gives the electronic permittivity and, except in most magnets, the Born charges. Where it can't take the ground state's functional, another stands in. Harmonic vibrations give the ions' part. Against measurements, r²SCAN's electronic permittivity was typically 5% off (HSE06's 2%), at worst 31% high or 66% low, and the top frequency 3%. Across 120 crystals, r²SCAN's static permittivity was typically 4% off below 20, and 21% above. Our DFT code gives the electrons' response and force constants. A repeat uses VASP. Our own scripts take slopes where runs give only forces or Berry phases, impose symmetry and sum rules, find the modes, and apply Gonze and Lee's formulas."}, "notes": ["Our DFT code calculated the response to a field and the vibrations at Γ by perturbation theory in RPBE, for the relaxed crystal."], "values": {"electronic_permittivity": 4.24, "static_permittivity": 15.7, "refractive_index": 2.06, "birefringence": 0.227, "lowest_optical_vibration_at_Γ_in_cm⁻¹": 81, "highest_vibration_at_Γ_without_the_longitudinal_shift_in_cm⁻¹": 870, "highest_vibration_at_Γ_with_the_longitudinal_shift_in_cm⁻¹": 871}, "structure": {"cell": {"a": 4.789, "b": 5.831, "c": 5.009, "beta": 90.81}, "sites": [["Mg", "2e", 0, 0.1754, 0.25], ["W", "2f", 0.5, 0.6807, 0.25], ["O", "4g", 0.2448, 0.1274, 0.6013], ["O", "4g", 0.2867, 0.3922, 0.0609]], "relaxed_in": "RPBE", "starting_structure": "a measured one from the Crystallography Open Database"}, "notes_on_the_results": {"notes": ["Electronic permittivity ε∞, with the ions held: 4.09 along b, and from 3.85 to 4.79 in the plane of a and c, with a mean of 4.24. Well below the gap and above the vibrations, the mean gives a refractive index of 2.060, and the birefringence is 0.227.", "Born charges in e, as means over directions: Mg +2.71 (principal values +2.41, +2.54 and +3.19), W +5.54 (principal values +4.23, +5.25 and +7.13), O1 −1.97 (principal values −3.68, −1.25 and −0.97), O2 −2.16 (principal values −3.67, −1.87 and −0.93).", "Static permittivity, with the ions free and the cell held: 13.2 along b, and from 13.2 to 20.6 in the plane of a and c, with a mean of 15.7. Of the 11.4 that the ions add to the mean, 2.43 comes from the vibration at 233 cm⁻¹ (kinetic energy 80% O and 16% W), 1.51 from that at 221 cm⁻¹ (89% Mg) and 1.46 from that at 255 cm⁻¹ (77% Mg and 20% O). The lowest vibration that adds 0.1 or more is at 172 cm⁻¹ (70% O and 23% Mg), and adds 1.26. The polar vibrations' mean frequency, weighted by what each adds and taken over inverse squares, is 255 cm⁻¹.", "Optical vibrations at Γ, without the longitudinal shift, run from 81 to 870 cm⁻¹, and number 33. The lowest one's kinetic energy is 88% W, and the highest one's 96% O. With the field that a long polar wave brings, the highest frequency in any direction is 871 cm⁻¹."]}, "run_times": {"this_calculation": ["Our DFT code, RPBE DFPT Γ-point phonons, permittivity and Born charges with their ground state (12 atoms, 72 k-points, 288-point k-mesh for the field's response in a reduced basis): 3.7 min on 16 vCPUs (Intel Xeon)."]}}